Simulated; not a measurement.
{"step": "CH3N(C)CH2CH2N(C)CH2* → CH3N(C)CH2CH2NC* + CH2*", "face": "CoAl(110)", "about": "Part of a network of reactions for the thermal atomic layer deposition of CoAl on itself. The slab was cut from the crystal at rev-vdW-DF2's lattice (a = 2.839 Å), and is 6.2 Å thick, with its lowest 50% of atoms held and Al and Co outermost. It's the face that NiAl and RhAl have lowest in rev-vdW-DF2, and its surface energy is 5% above that of CoAl's own lowest, (210), at the middle of the film's range of chemical potentials. In rev-vdW-DF2's tests of this slab with Cl, CO and an adatom, a finer k-mesh than the energies' moved an energy of adsorption by up to 0.02 eV (0.8%), a wider cell (where the site was the same) by 0.006 eV (0.3%), and more held layers by 0.04 eV (1.9%), where the percentages are of those energies' mean size. The clean slab has no moment in rev-vdW-DF2, but r²SCAN+rVV10 has a magnetic state that is 41 meV an atom lower, which isn't used.", "method": "Plane-wave PAW DFT in our DFT code. rev-vdW-DF2 made the structures and vibrations, from starts that learned potentials proposed, and r²SCAN+rVV10, optB88-vdW and RPBE are single points on those structures. optB88-vdW is close kin to rev-vdW-DF2, so their agreement shows little, and RPBE has no dispersion, so it binds large fragments too weakly. A star marks what is adsorbed. Each fragment is alone in its cell on a clean face, where a film that grows is crowded and rough. Energies are electronic, with no zero-point energy unless they say so. The slab is Al32Co32, with its lowest 32 atoms held, in a cell of 0.91 nm² by 25 Å, with a dipole correction. Its k-mesh is 2×2 shifted for structures and 3×3 shifted for energies, which are extrapolated from a Gaussian smearing of 0.2 eV. Each energy had a search for lower electronic states. rev-vdW-DF2's also tested for a magnet, and the other methods have spin only where it found one. Wavenumbers are with the slab held still, so by the reduced mass the stretch of a bond to one of its atoms is too low, by up to about half where that atom is much the lighter. Reactants and products are each at their lowest found, and apart, from runs that aren't among those timed here. Atoms count as bonded within 1.22 times the sum of their covalent radii plus 0.1 Å, and hollows of different stacking aren't told apart.", "search": "The learned potential PET-MAD began 18 scans and 40 guesses with the bonds half made, and refined the lowest, which it also tried at 24 other places. Another learned potential climbed from 32 copies of the lowest tops. DFT tried 4 of the lowest paths, and a lower one may exist. Moves between sites and conformers are taken to be faster than the step. One calculator jumped between all these structures, which is the likely cause of any warning on its trajectory's energy.", "known_errors": ["Against 15 barriers of small molecules on Ru, Rh, Ir and NiAl, derived from measurements (three are those of functionals that match molecular beams, one of them RPBE), the mean absolute error was 0.41 eV (46% of the mean size) in rev-vdW-DF2, 0.50 (55%) in r²SCAN+rVV10, 0.35 (39%) in optB88-vdW and 0.16 (18%) in RPBE. On average rev-vdW-DF2 put the 7 from the gas 0.56 eV (77%) too low, the 5 splittings on the surface 0.29 eV (31%) too low and the 3 recombinations 0.28 eV (22%) too high. In rev-vdW-DF2, 29 differences between them of over 0.2 eV (0.87 on average) were 58% off, and 86% had the right sign. So rev-vdW-DF2 missed our pass mark (0.2 eV and 25%, with differences under 50% off and 85% right in sign). RPBE met it. Trends between faces are barely tested. No measured case had a halogen, a precursor or a large ligand, or was on Mo or a silicide.", "A random 162 steps were searched again on PET-MAD alone, about three times as hard and from another seed. In rev-vdW-DF2 its top was over 0.1 eV lower (about 14% of a typical barrier) in 24, and that much higher in 11. Only 10 of the lower ones were converged saddles that lead to the products, and those were at most 0.5 eV lower.", "As a test of the program alone, VASP made r²SCAN+rVV10 single points on the same structures for 1099 steps of smaller fragments without spin. Its barriers differed from our DFT code's by a mean 0.004 eV (0.6% of their mean size), and by at most 0.03."], "outcome": "The top is a saddle that was converged on DFT's forces, with a negative curvature along its mode. DFT relaxations from its two sides gave the structures before and after it. Those could stop at 0.05 eV/Å, so either may be a shelf and no true minimum.", "top_above_the_reactants_eV": {"rev-vdW-DF2": 0.84, "r²SCAN+rVV10": 0.89, "optB88-vdW": 0.83, "RPBE": 0.75, "range": "0.14 eV, 17% of their mean size (0.06 eV without RPBE)"}, "reaction_energy_eV": {"rev-vdW-DF2": -0.48, "r²SCAN+rVV10": -0.69, "optB88-vdW": -0.47, "RPBE": -0.67, "range": "0.22 eV, 38% of their mean size (0.22 eV without RPBE)", "signs": "agree"}, "rates": {"about": "By transition-state theory, at kT/h over the highest in free energy of the top and the two sides, with no tunnelling, diffusion or count of equivalent paths. Where two fragments meet, a constant is per site, and is to be multiplied by both coverages. The adsorbate's atoms vibrate harmonically on a rigid slab, with imaginary modes and those under 50 cm⁻¹ raised to that, which understates the entropy of what is loosely bound.", "°C": [200, 300, 400], "forward": {"rev-vdW-DF2_zero_point_change_to_the_top_eV": -0.11, "rev-vdW-DF2_prefactor_over_the_top_at_300_°C_per_s": "5.9e+12", "log10_rate_constant_per_s": {"rev-vdW-DF2": [4.9, 6.3, 7.4], "r²SCAN+rVV10": [4.4, 5.9, 7.0], "optB88-vdW": [5.0, 6.4, 7.4], "RPBE": [5.9, 7.2, 8.1], "range": [1.5, 1.3, 1.1], "range_without_RPBE": [0.6, 0.5, 0.4]}}, "backward": {"rev-vdW-DF2_zero_point_change_to_the_top_eV": 0.04, "rev-vdW-DF2_prefactor_over_the_top_at_300_°C_per_s": "6.2e+11", "log10_rate_constant_per_s": {"rev-vdW-DF2": [-2.7, -0.2, 1.6], "r²SCAN+rVV10": [-5.4, -2.4, -0.3], "optB88-vdW": [-2.4, 0.0, 1.8], "RPBE": [-3.7, -1.0, 0.9], "range": [3.0, 2.4, 2.1], "range_without_RPBE": [3.0, 2.4, 2.1]}}}, "in_rev-vdW-DF2": {"apart": {"CH3N(C)CH2CH2N(C)CH2*": "C to 2 Al and 2 Co; C to 1 Co; C to 1 Al and 2 Co", "CH2*": "C to 2 Al and 2 Co; H to 1 Co", "CH3N(C)CH2CH2NC*": "C to 1 Co; C to 1 Al and 2 Co"}, "along_the_path": {"before": {"eV_against_the_top_on_the_structures_mesh": -0.82, "parting_N2–C3_Å": 1.47, "bonded": "C to 1 Al and 2 Co (×2); C to 1 Co"}, "top": {"eV_against_the_top_on_the_structures_mesh": 0.0, "parting_N2–C3_Å": 2.0, "bonded": "C to 1 Al and 2 Co (×2); C to 1 Al and 1 Co"}, "after": {"eV_against_the_top_on_the_structures_mesh": -1.12, "parting_N2–C3_Å": 3.08, "bonded": "C to 1 Al and 2 Co (×3)"}}, "at_the_top": {"bonds_to_the_slab_Å": {"C1–Co(s)": [1.81, 1.95], "C1–Al(s)": [2.28], "C3–Co(s)": [1.96], "C3–Al(s)": [2.32], "C13–Co(s)": [1.85, 1.88], "C13–Al(s)": [2.25]}, "own_bonds_Å": {"C1–N2": 1.29, "N2–C6": 1.46, "C6–C9": 1.55, "C9–N12": 1.46, "N12–C13": 1.35, "N12–C14": 1.46}, "bader_charge_e": -1.66, "bader_charges_e": {"C1": -0.06, "N2": -1.08, "C3": -0.4, "C6": 0.35, "C9": 0.34, "N12": -1.1, "C13": -0.24, "C14": 0.32}, "work_function_eV": {"clean": 5.0, "with_it": 3.48}, "d_band_centre_of_the_bonded_atoms_when_clean_eV": -0.72, "moment_of_the_cell_μB": 0.92, "largest_move_of_a_slab_atom_Å": 0.22, "wavenumbers_cm-1": "514i 71 98 109 131 195 208 249 256 258 303 378 391 417 445 475 499 572 620 631 770 794 812 886 925 975 1010 1077 1084 1149 1196 1212 1295 1305 1350 1353 1399 1404 1419 1424 1455 1504 2870 2909 2909 2920 2969 2973 3000 3024 3046", "structure_Å": "C1 0.00 0.00 1.19; N2 0.00 -0.61 2.33; C3 -1.07 -2.14 1.61; H4 -0.35 -2.86 2.04; H5 -1.92 -2.06 2.30; C6 0.90 -0.45 3.47; H7 0.52 -1.09 4.28; H8 0.84 0.60 3.83; C9 2.38 -0.76 3.17; H10 2.94 -0.74 4.12; H11 2.81 0.01 2.51; N12 2.57 -2.05 2.51; C13 2.82 -2.15 1.19; C14 2.22 -3.23 3.30; H15 2.72 -3.17 4.28; H16 1.13 -3.30 3.47; H17 2.55 -4.13 2.76; Al(s) 1.42 -1.08 -0.22; Co(s) 0.52 1.14 -0.11; Co(s) -1.06 -1.08 -0.04; Al(s) -0.15 -3.43 -0.08; Co(s) 2.33 -3.34 -0.14; Co(s) 3.79 -1.18 -0.10"}}, "doubts": ["Some of these results are doubtful; see the notes after them."], "notes_on_the_results": {"doubts": ["The top has a moment, but r²SCAN+rVV10 would make the whole slab a magnet. So that method ran without spin, and its energy includes rev-vdW-DF2's change with spin, of -0.01 eV."]}, "run_times": ["a search for a fragment's poses with the learned potential PET-MAD (81 atoms): 684 s on 16 vCPUs (AMD EPYC).", "a search for a step's saddles with the learned potential PET-MAD (81 atoms): 531 s on 16 vCPUs (AMD EPYC).", "rev-vdW-DF2 search for a saddle and its ends in our DFT code, with the learned potential PET-MAD choosing the steps, 2 runs (81 atoms): 511 to 578 s each on 16 vCPUs (AMD EPYC).", "rev-vdW-DF2 relaxation of a slab in our DFT code (64 atoms): 17 s on 16 vCPUs (AMD EPYC).", "rev-vdW-DF2 single point on a slab in our DFT code, with a search for lower electronic states, 4 runs (64 to 81 atoms): 11 to 528 s each on 16 vCPUs (AMD EPYC).", "r²SCAN+rVV10 single point on a slab in our DFT code, with a search for lower electronic states, 2 runs (64 to 81 atoms): 66 to 119 s each on 16 vCPUs (AMD EPYC, Intel Xeon).", "optB88-vdW single point on a slab in our DFT code, with a search for lower electronic states, 2 runs (64 to 81 atoms): 23 to 446 s each on 16 vCPUs (AMD EPYC, Intel Xeon).", "RPBE single point on a slab in our DFT code, with a search for lower electronic states, 2 runs (64 to 81 atoms): 18 to 790 s each on 16 vCPUs (AMD EPYC).", "searches for saddles and their ends with a learned potential, and not DFT (81 atoms): 21 s on one shared H100.", "rev-vdW-DF2 force constants of an adsorbate by finite differences in our DFT code, 3 runs (81 atoms): 267 to 518 s each on 16 vCPUs (AMD EPYC)."]}